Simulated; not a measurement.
{"material": "amorphous SiO₂/largely crystalline HfO₂ with an oxide layer of 75% Ta and 25% Pm", "family": "dipole layers between amorphous silica and largely crystalline hafnia", "design": {"dopant": "Pm", "codopant": "Ta", "share": 75}, "added_cations_1e14_per_cm2": {"Pm": 1.81, "Ta": 5.44}, "method": "Learned potentials made this structure. NEP89 quenched the two films, and PET-MAD relaxed them, and then, with every mass set to 25 u, melted the middle of the stack at 5000 K, held it at 3200 K for 4.5 ps, cooled it to 1400 K in 9 ps and then to 100 K, and relaxed it. r²SCAN in our DFT code at 500 eV (PAW, Γ point, dipole correction) then relaxed it for up to 12 steps, towards 0.12 eV/Å. Atoms tagged 0 stayed where the potentials put them, and those tagged 2 moved as one body. The undoped stacks' and crystalline oxides' values were calculated beforehand in our DFT code, with the same PAW files. A threshold shift is the vacuum step of a blank, which is the same stack with a layer of HfO₂, less this stack's. The learned potential is poor for open 4f shells, so it melted La in place of Pm, and only the DFT relaxation tells the two apart. There Pm is trivalent, with its 4f electrons held in the core, so their levels are left out of the gap.", "check_against_measurements": "This method missed its check: for six elements, differences between mean shifts were 0.32 V off, where 0.25 was allowed and predicting no change gives 0.44. That supports a large change's direction, and not its size. The other quantities are unchecked. No measured shift was compared for Pm.", "limits": "There is no silicon channel, gate metal or fixed charge, and the layer was put at the interface by hand. The potentials have no explicit long-range electrostatics. PET-MAD's energies favour large dipoles more than r²SCAN's do, so it probably exaggerates differences between layers. The slab's free faces can set its gap. The melt's height is fixed by an assumed volume for each oxide, which the added thickness mostly repeats.", "note": "This is one small glass. Its step scatters from glass to glass by 0.6 to 1.2 V, depending on the layer, so only the mean of many is a prediction. A state's shares are as our DFT code divides it among the atoms, and another division would give other shares.", "caution": "Some of these results are doubtful; see the notes after them.", "zero_of_the_shifts": "The blank only adds HfO₂ to HfO₂, which should shift nothing, yet its vacuum step lies 0.26 ± 0.05 V from that of the stack with no layer, for an unknown cause. So the zero of these shifts is unsure by about that much, and those from the blank were mostly more negative than the measured ones. This layer's mean shift is negative from the blank and positive from the stack with no layer, so the calculation doesn't show which way it moves a threshold.", "threshold_shift_of_all_cells_V": {"mean": -0.23, "standard_error": 0.068, "cells": 128, "mean_from_the_stack_with_no_layer": 0.035}, "r2SCAN": {"vacuum_step_hafnia_less_silica_eV": -1.924, "slab_gap_eV": 3.96, "highest_filled_state_shares": {"Si": 0.04, "O": 0.95, "Hf": 0.0, "Ta": 0.0, "Pm": 0.02}, "lowest_empty_state_shares": {"Si": 0.0, "O": 0.39, "Hf": 0.08, "Ta": 0.53, "Pm": 0.01}, "threshold_shift_V": -0.008, "largest_force_left_eV_per_angstrom": 0.074, "dopants": {"Pm": {"effective_coordination_number": 4.44, "oxygen_bond_angstrom": 2.313, "share_of_its_oxygens_on_Si": 0.12, "share_of_its_oxygens_on_Hf": 0.38}, "Ta": {"effective_coordination_number": 5.01, "oxygen_bond_angstrom": 1.94, "share_of_its_oxygens_on_Si": 0.27, "share_of_its_oxygens_on_Hf": 0.42}}, "Si_O_Si_bridges": 44, "oxygens_on_one_Si": 8, "O_O_bonds": 0}, "structure_from_the_learned_potentials": {"cell_angstrom": [10.5, 10.5, 30.0], "elements": "Si O O O O Si Si O O O Si O Si O O Si Si O Si Si O O O O O O O Si O O Si O O O O O O O Si O Si Si O O Si O Si O O O O Si O O O O Si O O O Si O O Si O O Si O O Si Si Si O Hf Hf O O O O O O O O Hf O Hf O O O O O Hf O Hf O Hf O O O O O Hf Hf O O Hf Hf O O O O O Hf Hf O O O O Hf Hf O O O O Hf Hf O O O O Hf Hf O O Hf Hf O Hf Hf O O O Hf O O O O Ta O O Ta O Ta Ta O O O O O O Ta O O Ta O O Pm Pm O O", "tags": "00000101101101110010101010110010110000110110010101101101111000011010010022122212111111222121212112212111221211122211112212211211122222211221221111111111111111111111111111", "positions_angstrom": [[2.89, 8.423, 5.976], [7.888, 6.806, 6.324], [8.286, 2.009, 7.303], [9.665, 8.575, 5.828], [4.387, 8.602, 5.401], [6.946, 1.123, 13.928], [6.776, 9.222, 8.858], [4.093, 3.47, 10.031], [7.353, 7.838, 14.974], [8.072, 8.752, 7.994], [1.405, 7.123, 13.012], [9.72, 4.553, 10.773], [1.938, 3.24, 7.043], [7.033, 0.074, 9.689], [6.246, 7.247, 12.543], [8.893, 5.767, 10.102], [1.843, 8.073, 8.517], [3.144, 2.26, 6.564], [9.719, 8.4, 11.508], [1.388, 6.0, 6.518], [6.137, 2.205, 10.741], [4.971, 0.527, 5.811], [0.643, 8.416, 12.325], [1.742, 9.541, 5.619], [7.344, 5.794, 10.614], [8.966, 5.626, 8.513], [9.645, 7.142, 10.504], [7.584, 7.238, 13.48], [0.643, 9.047, 7.976], [0.4, 2.81, 6.739], [10.081, 0.77, 10.349], [2.182, 4.626, 6.28], [4.709, 6.517, 10.557], [7.259, 2.734, 13.921], [7.006, 9.18, 5.566], [5.868, 2.868, 6.255], [1.496, 6.551, 8.05], [10.315, 5.756, 6.22], [3.155, 6.833, 10.792], [6.495, 8.165, 10.009], [8.16, 8.385, 6.4], [7.261, 1.065, 10.947], [8.213, 0.544, 14.75], [10.125, 0.452, 6.348], [8.85, 5.644, 6.889], [1.599, 3.502, 11.372], [0.329, 9.528, 6.438], [2.405, 8.081, 10.026], [4.987, 1.571, 8.315], [8.777, 1.622, 10.865], [2.9, 7.107, 12.356], [9.874, 1.693, 7.32], [9.579, 9.703, 10.58], [4.466, 9.032, 16.484], [2.157, 7.042, 5.541], [6.972, 0.483, 12.427], [6.214, 6.909, 10.955], [2.429, 5.528, 10.234], [8.622, 8.201, 12.683], [5.635, 9.435, 7.731], [4.702, 1.822, 6.722], [6.578, 3.609, 8.617], [3.113, 8.473, 7.593], [0.269, 4.296, 11.985], [9.994, 3.486, 13.17], [1.97, 3.516, 8.628], [2.536, 3.94, 10.07], [10.328, 1.296, 8.805], [8.047, 4.34, 6.425], [5.416, 2.738, 9.411], [7.188, 3.207, 7.147], [5.518, 9.542, 6.118], [3.493, 2.011, 22.772], [10.492, 0.54, 24.165], [1.758, 7.311, 19.139], [6.988, 2.01, 22.776], [5.238, 4.498, 24.541], [5.244, 6.939, 24.592], [5.356, 8.652, 20.831], [5.244, 9.747, 24.538], [0.207, 8.522, 18.916], [8.402, 6.604, 17.41], [8.616, 8.715, 20.922], [3.324, 10.048, 20.514], [1.723, 3.435, 16.794], [10.436, 9.666, 20.425], [10.49, 4.538, 22.584], [10.487, 7.262, 22.779], [10.498, 9.789, 22.58], [6.404, 6.141, 19.459], [1.745, 9.744, 24.535], [5.072, 7.646, 18.975], [3.49, 4.539, 22.586], [3.336, 4.502, 20.449], [10.491, 2.013, 22.778], [5.279, 2.31, 18.883], [8.994, 5.889, 20.674], [3.491, 7.259, 22.782], [8.739, 4.498, 24.54], [3.736, 6.148, 19.304], [6.995, 7.258, 22.773], [0.076, 4.42, 17.078], [7.373, 4.882, 20.599], [2.581, 0.634, 17.155], [1.745, 1.686, 24.588], [3.494, 0.54, 24.163], [1.663, 1.832, 18.354], [8.737, 6.942, 24.599], [6.797, 8.907, 18.575], [5.866, 6.955, 17.139], [0.459, 0.508, 15.109], [3.497, 9.784, 22.581], [6.991, 5.792, 24.168], [8.739, 3.128, 23.067], [5.299, 3.647, 20.71], [4.904, 1.726, 17.005], [4.87, 0.734, 20.122], [1.628, 0.57, 19.997], [6.99, 0.542, 24.167], [8.74, 8.378, 23.064], [7.043, 1.23, 18.96], [1.738, 4.494, 24.54], [8.745, 9.751, 24.532], [0.523, 5.722, 18.51], [8.817, 2.124, 19.242], [1.74, 8.375, 23.064], [8.77, 3.282, 20.942], [1.723, 8.631, 20.998], [9.892, 5.144, 15.405], [5.239, 1.691, 24.594], [5.24, 3.13, 23.066], [5.244, 8.376, 23.065], [1.735, 6.936, 24.594], [6.991, 9.788, 22.583], [10.486, 5.79, 24.17], [7.088, 9.953, 20.347], [10.49, 3.307, 18.884], [1.742, 3.128, 23.064], [3.488, 5.79, 24.171], [8.935, 0.6, 20.484], [8.739, 1.691, 24.594], [6.992, 4.536, 22.585], [0.123, 4.771, 20.446], [2.307, 7.324, 17.152], [3.267, 2.921, 19.054], [3.374, 8.771, 19.033], [3.955, 6.11, 15.222], [6.74, 5.243, 17.52], [0.884, 0.891, 11.247], [10.135, 1.034, 17.985], [7.588, 8.135, 16.868], [8.817, 9.533, 16.775], [8.609, 4.097, 14.461], [9.505, 0.767, 16.098], [8.079, 5.674, 13.517], [1.686, 3.405, 20.998], [1.545, 7.381, 14.569], [3.232, 1.793, 14.705], [7.184, 4.612, 15.848], [5.62, 0.6, 14.676], [3.167, 7.732, 15.612], [9.256, 2.759, 16.137], [3.039, 9.577, 14.571], [4.041, 0.336, 15.819], [5.188, 4.214, 17.738], [0.692, 5.732, 12.622], [1.805, 0.576, 13.263], [3.852, 3.772, 15.832], [7.675, 3.932, 18.711], [1.726, 5.929, 20.729]]}, "structure_after_r2SCAN": {"cell_angstrom": [10.5, 10.5, 30.0], "elements": "Si O O O O Si Si O O O Si O Si O O Si Si O Si Si O O O O O O O Si O O Si O O O O O O O Si O Si Si O O Si O Si O O O O Si O O O O Si O O O Si O O Si O O Si O O Si Si Si O Hf Hf O O O O O O O O Hf O Hf O O O O O Hf O Hf O Hf O O O O O Hf Hf O O Hf Hf O O O O O Hf Hf O O O O Hf Hf O O O O Hf Hf O O O O Hf Hf O O Hf Hf O Hf Hf O O O Hf O O O O Ta O O Ta O Ta Ta O O O O O O Ta O O Ta O O Pm Pm O O", "tags": "00000101101101110010101010110010110000110110010101101101111000011010010022122212111111222121212112212111221211122211112212211211122222211221221111111111111111111111111111", "positions_angstrom": [[2.89, 8.423, 5.976], [7.888, 6.806, 6.324], [8.286, 2.009, 7.303], [9.665, 8.575, 5.828], [4.387, 8.602, 5.401], [7.104, 0.978, 13.817], [6.776, 9.222, 8.858], [4.127, 3.465, 10.029], [7.47, 7.709, 14.892], [8.072, 8.752, 7.994], [1.473, 7.088, 13.0], [9.781, 4.562, 10.739], [1.938, 3.24, 7.043], [7.094, 0.111, 9.597], [6.265, 7.193, 12.537], [8.968, 5.794, 10.09], [1.843, 8.073, 8.517], [3.144, 2.26, 6.564], [9.8, 8.383, 11.484], [1.388, 6.0, 6.518], [6.166, 2.179, 10.734], [4.971, 0.527, 5.811], [0.707, 8.407, 12.352], [1.742, 9.541, 5.619], [7.421, 5.859, 10.6], [8.966, 5.626, 8.513], [9.783, 7.149, 10.447], [7.647, 7.121, 13.398], [0.643, 9.047, 7.976], [0.4, 2.81, 6.739], [10.134, 0.778, 10.358], [2.182, 4.626, 6.28], [4.756, 6.516, 10.503], [7.375, 2.588, 13.802], [7.006, 9.18, 5.566], [5.868, 2.868, 6.255], [1.496, 6.551, 8.05], [10.315, 5.756, 6.22], [3.203, 6.827, 10.748], [6.5, 8.232, 10.062], [8.16, 8.385, 6.4], [7.315, 1.05, 10.886], [8.415, 0.401, 14.57], [10.125, 0.452, 6.348], [8.85, 5.644, 6.889], [1.666, 3.51, 11.345], [0.329, 9.528, 6.438], [2.43, 8.084, 10.019], [4.987, 1.571, 8.315], [8.822, 1.629, 10.86], [2.958, 7.079, 12.321], [9.874, 1.693, 7.32], [9.636, 9.708, 10.601], [4.638, 8.914, 16.341], [2.157, 7.042, 5.541], [7.034, 0.355, 12.317], [6.248, 6.921, 10.938], [2.479, 5.532, 10.186], [8.678, 8.093, 12.608], [5.635, 9.435, 7.731], [4.702, 1.822, 6.722], [6.578, 3.609, 8.617], [3.113, 8.473, 7.593], [0.333, 4.281, 11.936], [10.076, 3.416, 13.078], [1.97, 3.516, 8.628], [2.577, 3.941, 10.045], [10.328, 1.296, 8.805], [8.047, 4.34, 6.425], [5.44, 2.724, 9.41], [7.188, 3.207, 7.147], [5.518, 9.542, 6.118], [3.645, 1.893, 22.575], [10.644, 0.423, 23.968], [1.938, 7.185, 18.98], [7.14, 1.893, 22.58], [5.389, 4.38, 24.345], [5.395, 6.822, 24.396], [5.501, 8.573, 20.641], [5.396, 9.63, 24.341], [0.402, 8.41, 18.705], [8.514, 6.393, 17.292], [8.799, 8.593, 20.724], [3.507, 9.954, 20.324], [1.914, 3.343, 16.6], [10.63, 9.558, 20.21], [10.641, 4.421, 22.388], [10.639, 7.144, 22.583], [10.65, 9.672, 22.384], [6.525, 6.006, 19.28], [1.897, 9.627, 24.339], [5.205, 7.55, 18.788], [3.642, 4.422, 22.39], [3.479, 4.373, 20.268], [10.642, 1.896, 22.582], [5.484, 2.243, 18.664], [9.105, 5.722, 20.424], [3.643, 7.142, 22.585], [8.89, 4.38, 24.344], [3.91, 6.072, 19.248], [7.147, 7.14, 22.577], [0.256, 4.313, 16.893], [7.474, 4.716, 20.404], [2.769, 0.544, 17.016], [1.897, 1.569, 24.392], [3.645, 0.423, 23.966], [1.837, 1.732, 18.196], [8.888, 6.825, 24.403], [6.977, 8.751, 18.42], [5.986, 6.841, 16.964], [0.657, 0.376, 14.953], [3.649, 9.667, 22.385], [7.143, 5.674, 23.972], [8.891, 3.01, 22.87], [5.436, 3.537, 20.556], [5.062, 1.672, 16.799], [4.967, 0.696, 19.897], [1.793, 0.462, 19.819], [7.142, 0.425, 23.971], [8.892, 8.26, 22.868], [7.183, 1.01, 18.788], [1.89, 4.377, 24.344], [8.896, 9.633, 24.336], [0.718, 5.603, 18.322], [8.932, 1.971, 19.038], [1.892, 8.258, 22.868], [8.899, 3.141, 20.733], [1.884, 8.512, 20.804], [9.978, 5.042, 15.273], [5.39, 1.574, 24.398], [5.392, 3.013, 22.87], [5.396, 8.258, 22.869], [1.886, 6.819, 24.398], [7.143, 9.67, 22.387], [10.638, 5.673, 23.973], [7.276, 9.809, 20.17], [10.574, 3.209, 18.662], [1.893, 3.011, 22.868], [3.64, 5.672, 23.975], [9.115, 0.482, 20.292], [8.89, 1.573, 24.397], [7.144, 4.418, 22.389], [0.256, 4.65, 20.244], [2.638, 7.094, 17.033], [3.437, 2.806, 18.879], [3.528, 8.683, 18.847], [4.109, 5.906, 14.994], [6.784, 5.114, 17.358], [0.944, 0.897, 11.243], [10.311, 0.895, 17.822], [7.785, 7.976, 16.761], [9.011, 9.374, 16.606], [8.689, 3.98, 14.349], [9.69, 0.618, 15.933], [8.122, 5.554, 13.413], [1.814, 3.272, 20.79], [1.664, 7.295, 14.562], [3.39, 1.625, 14.492], [7.274, 4.439, 15.721], [5.822, 0.428, 14.612], [3.397, 7.548, 15.454], [9.405, 2.61, 15.977], [3.241, 9.416, 14.412], [4.202, 0.202, 15.662], [5.172, 4.18, 17.508], [0.74, 5.711, 12.605], [1.964, 0.369, 13.163], [3.967, 3.61, 15.623], [7.538, 3.635, 18.559], [1.85, 5.806, 20.563]]}, "notes_on_the_results": {"known_limit": "Where our DFT code holds a lanthanide's 4f shell in the core, it uses pslibrary's PAW files with an added f projector. That projector was set by agreement with VASP, so a repeat in VASP isn't wholly independent. "}, "run_times": ["melt and quench of 2 cells with the learned potential PET-MAD, 64 runs (170 atoms): 2,063 to 6,745 s each on 4 vCPUs (AMD EPYC, Intel Xeon).", "r²SCAN relaxation in our DFT code, 128 runs (170 atoms): 132 to 729 s each on 16 vCPUs (AMD EPYC, Intel Xeon).", "HSE06 single point in our DFT code, 4 runs (170 atoms): 686 to 1,830 s each on 16 vCPUs (AMD EPYC, Intel Xeon)."]}